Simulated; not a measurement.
{"formula": "Ba2CdAl7", "space_group": "P-4m2", "property": "orbital make-up of the electronic states", "method": {"name": "r²SCAN, with Löwdin's projections of the states", "program": "our DFT code", "known_error": "In our tests on 61 crystals, our DFT code and VASP agreed within 0.05 eV on a centre and 1 point on a share nine times in ten, but another choice of orbitals often changes a share by 10 to 60% of itself, and typically moves a centre by 0.1 eV, or by 0.3 for an early metal's d and 0.7 for a metal's p."}, "notes": ["Our DFT code projects the states on free atoms' orbitals, made orthogonal by Löwdin's method, and our own script averages over energy, so counts and shares are approximate.", "A shell's centre is the mean energy of the middle 80% of its filled states, over all its element's atoms, and its marks are the means around their 10% and 90% points. Its count includes its share of the bonds, so a formally empty shell has one too.", "In our tests against measurement (in arXiv:1505.05245 and arXiv:2007.11150), r²SCAN put the d states of Zn and Cd 1.6 to 3.2 eV too high.", "Energies are from the Fermi level, and states are counted down to −17 eV. A shell may have gaps between its marks, so its centre is a mean and needn't be a level. Weight in a distant band can pull a mark far out, and the centre too.", "Densities of states are of both spins, and are converged to about 5%, except beside narrow peaks and in dips. Those at the Fermi level are averaged over about 0.1 eV, so beside a steep edge they take in its tail.", "The rest of the states lies in shells that aren't named, such as most elements' outer s, or in no orbital, as between the atoms. Most metals' empty p shells aren't projected on, so their neighbours' counts and shares take in part of that weight.", "The empty d shell of Ba is projected on for the shares, and not for the counts.", "The d shell of Ba is wide enough to take in part of the neighbours' states, so its weight at the Fermi level can be too high.", "These states are calculated without spin–orbit coupling, which would split Ba 5p."], "values": {"filled_shells": {"Ba 5p": {"electrons_per_atom": 5.9, "centre_eV": -13.54, "lower_mark_eV": -13.7, "upper_mark_eV": -12.4}, "Cd 4d": {"electrons_per_atom": 9.9, "centre_eV": -9.2, "lower_mark_eV": -9.3, "upper_mark_eV": -9.1}, "Al 3p": {"electrons_per_atom": 2.5, "centre_eV": -2.71, "lower_mark_eV": -7.1, "upper_mark_eV": -0.7}}, "states_at_the_fermi_level_per_eV_per_atom": 0.25, "mean_states_per_eV_per_atom_in_ranges_from_the_fermi_level": {"−1.5 to 0 eV": 0.45, "−0.3 to 0 eV": 0.23, "0 to 0.3 eV": 0.25, "0 to 1.5 eV": 0.36}, "shares_at_the_fermi_level_percent": {"Al 3p": 58, "Ba 5d": 22, "the rest": 20}, "states_at_the_fermi_level_per_eV_per_atom_of_its_element": {"Ba 5d": 0.27, "Cd 4d": 0.012, "Al 3p": 0.21}}, "structure": {"cell": {"a": 4.585, "c": 11.459}, "sites": [["Ba", "2g", 0, 0.5, 0.2539], ["Cd", "1a", 0, 0, 0], ["Al", "1b", 0.5, 0.5, 0], ["Al", "1c", 0.5, 0.5, 0.5], ["Al", "1d", 0, 0, 0.5], ["Al", "2g", 0, 0.5, 0.63], ["Al", "2g", 0, 0.5, 0.8658]], "relaxed_in": "r²SCAN", "starting_structure": "a calculated one from the Alexandria database"}, "ground_state": {"method": "r²SCAN", "program": "our DFT code", "energy_above_hull_meV_per_atom": 5, "magnetic_order": "none"}, "notes_on_the_results": {"notes": ["Within 1.5 eV of the Fermi level the density of states, per eV and atom and averaged over about 0.1 eV, is highest (0.67) at −1.10 eV. Within 1.5 eV of the Fermi level it is lowest (0.16) at +0.35 eV."]}, "run_times": {"this_property": ["Our DFT code, r²SCAN single point with density of states, 2 runs (10 atoms, 192 k-points, 1,176-point k-mesh for the density of states): 24 to 28 s each on 16 vCPUs (Intel Xeon).", "Of these, the runs added for the analysis of the shells (methods run: r²SCAN) used 6.4 vCPU-minutes.", "Of these, the runs added for the analysis of the Fermi level (methods run: r²SCAN) used 7.5 vCPU-minutes.", "A calculation may also rest on runs that weren't added for it."]}}